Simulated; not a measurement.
{"formula": "BaB6", "space_group": "Pm-3m", "property": "the elastic constants, and the bulk, shear and Young's moduli", "method": {"name": "small strains, starting from the crystal as relaxed in PBE", "program": "our DFT code", "run_in": "PBE", "as_run": ["Our DFT code strained the relaxed crystal, in PBE."], "in_general": "The cell is strained slightly along each independent direction, its atoms are relaxed, and the elastic constants are read from the stresses, in the ground state's own method and magnetic order. The moduli are Hill's means for a dense polycrystal at 0 K. They say how a perfect crystal gives at first, and nothing of when it yields or breaks. Our DFT code, VASP or ABINIT gives the forces and stresses, and our own scripts fit the constants to them. Outside our DFT code they also relax the atoms, and they correct VASP's stress for its cutoff."}, "notes": ["Our DFT code strained the relaxed crystal, in PBE."], "values": {"bulk_modulus_in_GPa": 145, "shear_modulus_in_GPa": 130, "Young's_modulus_in_GPa": 300}, "structure": {"cell": {"a": 4.269}, "sites": [["Ba", "1a", 0, 0, 0], ["B", "6f", 0.2052, 0.5, 0.5]], "relaxed_in": "PBE", "starting_structure": "a measured one from the Crystallography Open Database"}, "notes_on_the_results": {"notes": ["Elastic constants in GPa (atoms relaxed under strains of about 1%): C₁₁ = 383, C₁₂ = 25.3, C₄₄ = 105.", "A polycrystal, by Hill's mean: bulk modulus 145 GPa, shear modulus 130 GPa, Young's modulus 300 GPa, Poisson's ratio 0.15."]}, "run_times": {"this_calculation": ["Our DFT code, PBE relaxation in a fixed cell for the elastic constants, 2 runs (7 atoms, 16×16×16 k-mesh): 10 s (4 steps) and 11 s (3 steps) on 16 vCPUs (AMD EPYC)."]}}